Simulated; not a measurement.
{"series": "Ions by the loss of SH from Ti(SH)ₙ, in the gas", "what_changes": "the number of SH ligands, n", "about": "These values are gathered from the members' own records, and the series may have further members that aren't given here. A pair of members is compared in the methods that have both. The methods disagree on it if two put it in opposite orders, each by more than any stated margin, and it's otherwise too close to tell if one is within that margin. Signs are counted likewise. A percentage is null where the mean size is within the margin. Agreement between methods doesn't show that they're right.", "quantities": [{"quantity": "the threshold at 0 K of dissociative attachment, with the electron on what is lost, in eV", "methods_and_checks": ["A threshold is the least energy that an electron has to bring for the parts at rest, with no barrier or resonance calculated, and a negative one means that the step gives out energy. Single points in PySCF, in a triple-zeta basis with diffuse functions (quadruple zeta for CCSD(T)), on ωB97X-D3(BJ) structures, with a shared spin–orbit shift and, unless the value is vertical, zero-point energy. A member may never have been made. Each ion has the lowest form that any start reached. Other isomers weren't searched for, and may lie lower. Thresholds of attachment aren't checked against measurements."], "members": [{"member": "e⁻ + Ti(SH) → Ti + SH⁻", "note": "The methods disagree on the spin of Ti: the quintet is lower in r²SCAN-D4, by up to 0.37 eV. The relaxed Ti is taken as the triplet in every method.", "ωB97M-V": 0.82, "PBE0-D3(BJ)": 1.31, "r²SCAN-D4": 1.7, "B2GP-PLYP-D3(BJ)": 0.86, "CCSD(T)": 0.75}, {"member": "e⁻ + Ti(SH)2 → Ti(SH) + SH⁻", "ωB97M-V": 1.48, "PBE0-D3(BJ)": 1.49, "r²SCAN-D4": 1.51, "B2GP-PLYP-D3(BJ)": 1.59, "CCSD(T)": 1.63}, {"member": "e⁻ + Ti(SH)3 → Ti(SH)2 + SH⁻", "ωB97M-V": 1.01, "PBE0-D3(BJ)": 1.17, "r²SCAN-D4": 1.3, "B2GP-PLYP-D3(BJ)": 1.26, "CCSD(T)": 1.26}, {"member": "e⁻ + Ti(SH)4 → Ti(SH)3 + SH⁻", "note": "ωB97M-V is 0.43 eV from CCSD(T) for this value, so the main value is unsure. CCSD(T) is unsure, since its triples move it by 0.64 eV for this value.", "ωB97M-V": 0.56, "PBE0-D3(BJ)": 0.83, "r²SCAN-D4": 1.05, "B2GP-PLYP-D3(BJ)": 1.18, "CCSD(T)": 0.99}], "agreement": {"margin": 0.05, "all methods": {"on_each_member's_sign": {"agree": 4, "disagree": 0}, "on_each_pair's_order": {"agree": 3, "disagree": 3}}, "PBE0-D3(BJ) against ωB97M-V": {"on_each_member's_sign": {"agree": 4, "disagree": 0}, "on_each_pair's_order": {"agree": 5, "disagree": 1}, "mean_difference": 0.232, "mean_absolute_difference_as_percent_of_the_mean_size": 24.0, "mean_absolute_difference_in_changes_between_members_as_percent_of_their_mean_size": 52.5}, "r²SCAN-D4 against ωB97M-V": {"on_each_member's_sign": {"agree": 4, "disagree": 0}, "on_each_pair's_order": {"agree": 4, "disagree": 2}, "mean_difference": 0.422, "mean_absolute_difference_as_percent_of_the_mean_size": 43.7, "mean_absolute_difference_in_changes_between_members_as_percent_of_their_mean_size": 93.2}, "B2GP-PLYP-D3(BJ) against ωB97M-V": {"on_each_member's_sign": {"agree": 4, "disagree": 0}, "on_each_pair's_order": {"agree": 5, "disagree": 1}, "mean_difference": 0.255, "mean_absolute_difference_as_percent_of_the_mean_size": 26.4, "mean_absolute_difference_in_changes_between_members_as_percent_of_their_mean_size": 63.7}, "CCSD(T) against ωB97M-V": {"on_each_member's_sign": {"agree": 4, "disagree": 0}, "on_each_pair's_order": {"agree": 5, "disagree": 1}, "mean_difference": 0.19, "mean_absolute_difference_as_percent_of_the_mean_size": 23.3, "mean_absolute_difference_in_changes_between_members_as_percent_of_their_mean_size": 54.2}}}, {"quantity": "the threshold at 0 K of dissociative ionisation, in eV", "methods_and_checks": ["A threshold is the least energy that an electron has to bring for the parts at rest, with no barrier or resonance calculated, and a negative one means that the step gives out energy. Single points in PySCF, in a triple-zeta basis with diffuse functions (quadruple zeta for CCSD(T)), on ωB97X-D3(BJ) structures, with a shared spin–orbit shift and, unless the value is vertical, zero-point energy. A member may never have been made. Each ion has the lowest form that any start reached. Other isomers weren't searched for, and may lie lower. The check that follows covers only the members that are marked as within it. On 16 measured thresholds of dissociative ionisation (of halomethanes, three hydrides and three carbonyls), ωB97M-V is off by a mean of 0.25 eV (2.1%), which passes the limit of 3% that was set beforehand, as do its trends."], "members": [{"member": "e⁻ + Ti(SH) → Ti⁺ + SH + 2 e⁻", "note": "ωB97M-V is 0.40 eV from CCSD(T) for this value, so the main value is unsure.", "ωB97M-V": 9.68, "PBE0-D3(BJ)": 9.92, "r²SCAN-D4": 10.02, "B2GP-PLYP-D3(BJ)": 9.86, "CCSD(T)": 10.08}, {"member": "e⁻ + Ti(SH)2 → Ti(SH)⁺ + SH + 2 e⁻", "ωB97M-V": 10.34, "PBE0-D3(BJ)": 10.4, "r²SCAN-D4": 10.53, "B2GP-PLYP-D3(BJ)": 10.4, "CCSD(T)": 10.55}, {"member": "e⁻ + Ti(SH)3 → Ti(SH)2⁺ + SH + 2 e⁻", "ωB97M-V": 10.83, "PBE0-D3(BJ)": 10.83, "r²SCAN-D4": 10.88, "B2GP-PLYP-D3(BJ)": 10.87, "CCSD(T)": 10.99}, {"member": "e⁻ + Ti(SH)4 → Ti(SH)3⁺ + SH + 2 e⁻", "ωB97M-V": 10.83, "PBE0-D3(BJ)": 10.83, "r²SCAN-D4": 10.78, "B2GP-PLYP-D3(BJ)": 10.79, "CCSD(T)": 10.85}], "agreement": {"margin": 0.05, "all methods": {"on_each_member's_sign": {"agree": 4, "disagree": 0}, "on_each_pair's_order": {"agree": 5, "disagree": 0, "too_close_to_tell": 1}}, "PBE0-D3(BJ) against ωB97M-V": {"on_each_member's_sign": {"agree": 4, "disagree": 0}, "on_each_pair's_order": {"agree": 5, "disagree": 0, "too_close_to_tell": 1}, "mean_difference": 0.075, "mean_absolute_difference_as_percent_of_the_mean_size": 0.7, "mean_absolute_difference_in_changes_between_members_as_percent_of_their_mean_size": 19.8}, "r²SCAN-D4 against ωB97M-V": {"on_each_member's_sign": {"agree": 4, "disagree": 0}, "on_each_pair's_order": {"agree": 5, "disagree": 0, "too_close_to_tell": 1}, "mean_difference": 0.132, "mean_absolute_difference_as_percent_of_the_mean_size": 1.5, "mean_absolute_difference_in_changes_between_members_as_percent_of_their_mean_size": 33.2}, "B2GP-PLYP-D3(BJ) against ωB97M-V": {"on_each_member's_sign": {"agree": 4, "disagree": 0}, "on_each_pair's_order": {"agree": 5, "disagree": 0, "too_close_to_tell": 1}, "mean_difference": 0.06, "mean_absolute_difference_as_percent_of_the_mean_size": 0.8, "mean_absolute_difference_in_changes_between_members_as_percent_of_their_mean_size": 17.3}, "CCSD(T) against ωB97M-V": {"on_each_member's_sign": {"agree": 4, "disagree": 0}, "on_each_pair's_order": {"agree": 5, "disagree": 0, "too_close_to_tell": 1}, "mean_difference": 0.198, "mean_absolute_difference_as_percent_of_the_mean_size": 1.9, "mean_absolute_difference_in_changes_between_members_as_percent_of_their_mean_size": 30.2}}}, {"quantity": "the threshold at 0 K of dissociative attachment, with the electron on what remains, in eV", "methods_and_checks": ["A threshold is the least energy that an electron has to bring for the parts at rest, with no barrier or resonance calculated, and a negative one means that the step gives out energy. Single points in PySCF, in a triple-zeta basis with diffuse functions (quadruple zeta for CCSD(T)), on ωB97X-D3(BJ) structures, with a shared spin–orbit shift and, unless the value is vertical, zero-point energy. A member may never have been made. Each ion has the lowest form that any start reached. Other isomers weren't searched for, and may lie lower. Thresholds of attachment aren't checked against measurements."], "members": [{"member": "e⁻ + Ti(SH) → Ti⁻ + SH", "ωB97M-V": 3.02, "PBE0-D3(BJ)": 3.12, "r²SCAN-D4": 3.07, "B2GP-PLYP-D3(BJ)": 3.15, "CCSD(T)": 3.09}, {"member": "e⁻ + Ti(SH)2 → Ti(SH)⁻ + SH", "ωB97M-V": 2.65, "PBE0-D3(BJ)": 2.78, "r²SCAN-D4": 2.9, "B2GP-PLYP-D3(BJ)": 2.72, "CCSD(T)": 2.65}, {"member": "e⁻ + Ti(SH)3 → Ti(SH)2⁻ + SH", "note": "The methods disagree on the spin of Ti(SH)2⁻: the quartet is lower in PBE0-D3(BJ) and r²SCAN-D4, by up to 0.05 eV. The relaxed Ti(SH)2⁻ is taken as the doublet in every method. In the reference determinant of B2GP-PLYP-D3(BJ), Ti(SH)2⁻ is a mixture of spins (⟨S²⟩ is 1.07, against 0.75 for a pure doublet), which makes B2GP-PLYP-D3(BJ) less sure.", "ωB97M-V": 1.89, "PBE0-D3(BJ)": 2.21, "r²SCAN-D4": 2.35, "B2GP-PLYP-D3(BJ)": 2.26, "CCSD(T)": 2.08}, {"member": "e⁻ + Ti(SH)4 → Ti(SH)3⁻ + SH", "note": "ωB97M-V is 0.62 eV from CCSD(T) for this value, so the main value is unsure. CCSD(T) is unsure, since its triples move it by 1.03 eV for this value.", "ωB97M-V": 0.87, "PBE0-D3(BJ)": 1.19, "r²SCAN-D4": 1.59, "B2GP-PLYP-D3(BJ)": 1.63, "CCSD(T)": 1.49}], "agreement": {"margin": 0.05, "all methods": {"on_each_member's_sign": {"agree": 4, "disagree": 0}, "on_each_pair's_order": {"agree": 6, "disagree": 0}}, "PBE0-D3(BJ) against ωB97M-V": {"on_each_member's_sign": {"agree": 4, "disagree": 0}, "on_each_pair's_order": {"agree": 6, "disagree": 0}, "mean_difference": 0.217, "mean_absolute_difference_as_percent_of_the_mean_size": 10.3, "mean_absolute_difference_in_changes_between_members_as_percent_of_their_mean_size": 11.8}, "r²SCAN-D4 against ωB97M-V": {"on_each_member's_sign": {"agree": 4, "disagree": 0}, "on_each_pair's_order": {"agree": 6, "disagree": 0}, "mean_difference": 0.37, "mean_absolute_difference_as_percent_of_the_mean_size": 17.6, "mean_absolute_difference_in_changes_between_members_as_percent_of_their_mean_size": 30.8}, "B2GP-PLYP-D3(BJ) against ωB97M-V": {"on_each_member's_sign": {"agree": 4, "disagree": 0}, "on_each_pair's_order": {"agree": 6, "disagree": 0}, "mean_difference": 0.333, "mean_absolute_difference_as_percent_of_the_mean_size": 15.8, "mean_absolute_difference_in_changes_between_members_as_percent_of_their_mean_size": 32.0}, "CCSD(T) against ωB97M-V": {"on_each_member's_sign": {"agree": 4, "disagree": 0}, "on_each_pair's_order": {"agree": 6, "disagree": 0}, "mean_difference": 0.22, "mean_absolute_difference_as_percent_of_the_mean_size": 10.4, "mean_absolute_difference_in_changes_between_members_as_percent_of_their_mean_size": 27.5}}}]}